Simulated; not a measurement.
{"formula": "Tl3Pu2ZrS6", "space_group": "C2/m", "property": "plasma frequency and Fermi velocity", "method": {"name": "r²SCAN+rVV10", "program": "The DFT code and BoltzTraP2 26.3.1", "known_error": "In our tests on 28 metals, its plasma frequencies missed the measured ones by 13% in the median and were mostly too high, most of all in the magnets Fe and FeSn, at 1.7 and 2.6 times the measured."}, "notes": ["BoltzTraP2 interpolated the bands from 1530 irreducible k-points. The sums over the Fermi surface are at 300 K, without spin–orbit coupling. The plasma frequency is Drude's, unscreened. All electrons are taken to have one mean free path λ, which isn't calculated. Correlations that make electrons heavier are left out.", "In reality an actinide's 5f bands are much changed by spin–orbit coupling and by correlation, which are left out, so these figures are only a rough guide wherever those bands reach the Fermi level.", "These are the figures of the magnetic order that is given, and can change much with that order.", "The remaining notes are on the crystal's structure and ground state.", "A partly filled 5f shell has several states in r²SCAN, and a calculation can end in one that is up to 0.1 eV per atom above the lowest, with another gap and another ranking of the magnetic orders. In our tests, r²SCAN's volumes for metals with moments on plutonium ran from 6% too small to 10% too large.", "The ground state's moments on plutonium are the spins alone, without the orbital moments that spin–orbit coupling brings. The real moments on plutonium, and their order, may be quite different, and in many such metals they vanish.", "DFT can miss strong correlation in the 5f bands of plutonium, so the real states at the Fermi level may be quite different.", "r²SCAN+rVV10 can give a metal moments that are too large, or that the real one lacks, and can choose the wrong order."], "caution": "The crystal's structure or ground state is in some doubt; see the notes after the results.", "values": {"plasma_frequency_eV": 0.67, "rms_fermi_velocity_1e5_m_per_s": 1.03, "resistivity_times_mean_free_path_1e-16_ohm_m2": 127, "lowest_plasma_frequency_eV": 0.26, "highest_plasma_frequency_eV": 0.98, "resistivity_times_mean_free_path_along_best_axis_1e-16_ohm_m2": 64.1, "resistivity_times_mean_free_path_along_worst_axis_1e-16_ohm_m2": 616, "spin_polarisation_of_current_percent": 100}, "structure": {"cell": {"a": 6.879, "b": 12.002, "c": 7.766, "beta": 107.33}, "sites": [["Tl", "2a", 0, 0, 0], ["Tl", "4g", 0, 0.3284, 0], ["Pu", "4h", 0, 0.1655, 0.5], ["Zr", "2d", 0, 0.5, 0.5], ["S", "4i", 0.2559, 0, 0.7051], ["S", "8j", 0.2216, 0.3445, 0.6973]], "relaxed_in": "r²SCAN+rVV10", "starting_structure": "a calculated one from the Alexandria database"}, "ground_state": {"method": "r²SCAN+rVV10", "program": "dft", "energy_above_hull_meV_per_atom": 41, "magnetic_order": "ferromagnetic", "kind_of_order_is_decided_in_this_method": false}, "notes_on_the_results": {"notes": ["The plasma frequency is 0.98 eV along a, 0.56 along b and 0.26 normal to the ab plane, with a root mean square of 0.67.", "The resistivity times λ is 64.1 × 10⁻¹⁶ Ω m² along a, 154 along b and 616 normal to the ab plane, with a harmonic mean of 127.", "The mean plasma frequency is 0.67 eV for the majority spin and 0.00 eV for the minority spin, which add in squares. In these sums the two spins have 0.42 and 0.00 states per eV and atom. With one relaxation time, the current's spin polarisation is 100%, in favour of the majority spin.", "The remaining notes are on the crystal's structure and ground state.", "The magnetic order is undecided, since the lowest states are too close to rank with confidence."]}, "run_times": {"this_property": ["r²SCAN+rVV10 single point with band energies, 9 runs (12 atoms, 320 k-points, spin-polarised): from 2.6 min (bands at 320 k-points) to 6.4 min (bands at 546 k-points) on 16 vCPUs (Intel Xeon), summing to 37 min.", "BoltzTraP2, band interpolation and Boltzmann transport, 4 runs (12 atoms, 9 bands): from 2 s (77 irreducible k-points) to 11 s (1,530 irreducible k-points) on 4 vCPUs (AMD EPYC), summing to 19 s.", "Together these used 10 vCPU-hours."]}}